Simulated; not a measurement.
{"formula": "Ni31Si12", "space_group": "P321", "property": "relaxed structure and ground state", "method": {"name": "HSEsol", "program": "dft", "in_general": "The crystal is relaxed with density functional theory in a plane-wave PAW code, using HSEsol, a hybrid of PBEsol with a quarter of exact exchange at short range, with spin. DFT starts from a learned potential's guess (PET-MAD or PET-OMat) where that lies near the starting structure, and from the starting structure too where the guess goes far. A few collinear magnetic orders are tried wherever a moment survives, and the relaxation keeps the starting symmetry unless such an order lowers it. All this is at 0 K, for perfectly ordered crystals, without zero-point energy, spin–orbit coupling, a Hubbard U or long-range dispersion forces. Here r²SCAN relaxes each crystal first and searches its magnetic orders. HSEsol then relaxes it again on a coarser k-mesh, and its energy is corrected to the usual mesh by the change that r²SCAN shows between the two. In HSE06, where we tested it, that leaves an error of about 2 meV per atom in an insulator, and up to 20 in a metal. Where both functionals give a crystal no moments and a gap of over 0.15 eV, and r²SCAN shows that the coarser mesh displaces its structure, that is corrected in the same way.", "caveats": ["Elemental Ni's magnetic order and energy are in doubt, since its d orbitals have several states. In our tests in HSE06, a ferromagnet of lower symmetry lay 0.05 eV per atom below the cubic one that was compared.", "HSEsol keeps HSE06's screening length, which HSE06's authors chose partly by its agreement with 13 solids' measured band gaps."]}, "notes": ["HSEsol began from r²SCAN's result, and ran on a coarser k-mesh. Its energy is corrected to the usual mesh by the change that r²SCAN shows between the two, which in a metal leaves it uncertain by 5 to 20 meV per atom.", "Elemental Ni's magnetic order and energy are in doubt, since its d orbitals have several states. In our tests in HSE06, a ferromagnet of lower symmetry lay 0.05 eV per atom below the cubic one that was compared."], "structure": {"cell": {"a": 6.518, "c": 12.086}, "sites": [["Ni", "1a", 0, 0, 0], ["Ni", "2c", 0, 0, 0.4031], ["Ni", "2d", "1/3", "2/3", 0.0628], ["Ni", "2d", "1/3", "2/3", 0.5742], ["Ni", "6g", 0.0388, 0.3592, 0.1939], ["Ni", "6g", 0.0406, 0.7033, 0.6973], ["Ni", "6g", 0.0632, 0.6929, 0.9037], ["Ni", "6g", 0.0819, 0.4139, 0.4053], ["Si", "2c", 0, 0, 0.2083], ["Si", "2d", "1/3", "2/3", 0.2752], ["Si", "2d", "1/3", "2/3", 0.7772], ["Si", "3e", 0.351, 0, 0], ["Si", "3f", 0.6811, 0, 0.5]], "relaxed_in": "HSEsol", "starting_structure": "a measured one from the Crystallography Open Database", "before_relaxation": {"space_group": "P321", "cell": {"a": 6.671, "c": 12.288}, "sites": [["Ni", "1a", 0, 0, 0], ["Ni", "2c", 0, 0, 0.4049], ["Ni", "2d", "1/3", "2/3", 0.0667], ["Ni", "2d", "1/3", "2/3", 0.5717], ["Ni", "6g", 0.034, 0.358, 0.1935], ["Ni", "6g", 0.038, 0.702, 0.6983], ["Ni", "6g", 0.064, 0.691, 0.9046], ["Ni", "6g", 0.079, 0.413, 0.4036], ["Si", "2c", 0, 0, 0.213], ["Si", "2d", "1/3", "2/3", 0.274], ["Si", "2d", "1/3", "2/3", 0.775], ["Si", "3e", 0.349, 0, 0], ["Si", "3f", 0.682, 0, 0.5]]}}, "values": {"volume_Å3_per_atom": 10.34, "density_g_per_cm3": 8.05, "formation_energy_eV_per_atom": -0.537, "band_gap_eV": 0.0, "magnetic_order": "none"}, "measured": ["Measured at an unlisted temperature: a = 6.671 Å and c = 12.288 Å (Frank and Schubert, Acta Crystallographica B 27, 916, 1971; COD 2106046). The relaxed volume is 6.1% smaller. In the measured cell, the relaxed fractional coordinates put every atom within 0.06 Å of its measured place."], "notes_on_the_results": {"notes": ["Relaxed Ni₃₁Si₁₂: space group P321, 43 atoms in the primitive cell, 10.34 Å³ per atom, 8.05 g/cm³", "Neighbours: Ni1 has 5 Si (3 at 2.29 and 2 at 2.52 Å) and 6 Ni at 2.52 Å. Ni2 has 7 Ni (1 at 2.34, 3 at 2.41 and 3 at 2.47 Å) and 4 Si (1 at 2.36 and 3 at 2.39 Å). Ni3 has 4 Si (3 at 2.25 and 1 at 2.57 Å) and 9 Ni (3 at 2.51, 3 at 2.52 and 3 at 2.67 Å). Ni4 has 4 Si (3 at 2.40 and 1 at 2.45 Å) and 9 Ni (3 at 2.50, 3 at 2.52 and 3 at 2.62 Å). Ni5 has 4 Si at 2.20 to 2.37 Å and 8 Ni at 2.42 to 2.63 Å [anticuboctahedron]. Ni6 has 4 Si at 2.26 to 2.45 Å and 9 Ni at 2.41 to 2.75 Å. Ni7 has 4 Si at 2.26 to 2.61 Å and 8 Ni at 2.42 to 2.67 Å. Ni8 has 3 Si (1 at 2.24, 1 at 2.27 and 1 at 2.36 Å) and 8 Ni at 2.47 to 2.75 Å. Si1 has 11 Ni at 2.23 to 2.61 Å. Si2, Si3 and Si5 have 10 Ni at 2.20 to 2.57 Å. Si4 has 9 Ni at 2.25 to 2.36 Å. The shortest Si–Si distance is 3.40 Å.", "Formation energy: −0.537 eV per atom, from ferromagnetic fcc Ni (space group Fm-3m) and Si (space group Fd-3m).", "Magnetism: no moments. No lower state with moments came from a search in r²SCAN, or from a start with high spins in HSEsol.", "r²SCAN had relaxed the crystal to 10.65 Å³ per atom.", "Band gap (HSEsol): none, so it is a metal."]}, "run_times": {"this_calculation": ["The learned potential PET-OMat, first guess at the structure, which DFT may not use (43 atoms): 7 s on 4 vCPUs (AMD EPYC).", "r²SCAN single point, 5 runs (43 atoms): from 20 s (81 k-points, light settings) to 70 s (81 k-points, spin-polarised, light settings) on 16 vCPUs, summing to 3.7 min.", "r²SCAN single point (43 atoms, 18 k-points): 19 s on 4 vCPUs (AMD EPYC).", "r²SCAN relaxation (43 atoms, 108 k-points, 5 steps): 49 s on 16 vCPUs (Intel Xeon).", "HSEsol single point, 3 runs (43 atoms, 18 k-points): from 7.8 min to 11 min (spin-polarised) on 32 vCPUs, summing to 28 min.", "HSEsol relaxation (43 atoms, 18 k-points, 5 steps): 21 min on 32 vCPUs (Intel Xeon).", "Together these used 27 vCPU-hours."]}}